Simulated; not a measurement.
{"formula": "Ca6Zn2O", "space_group": "P2_1/c", "property": "Bader charges", "method": {"name": "r²SCAN, with Bader's analysis of the density", "program": "our DFT code", "known_error": "In our tests on over 100 crystals, our DFT code's and VASP's mean charges of an element differed by 0.01 e in the median, and by about 0.3 e at most, in perchlorates, where our DFT code's match a calculation with all the electrons."}, "notes": ["A Bader charge is not an oxidation state: in a salt it's usually smaller, and in an alloy it also counts how the atoms share the space.", "Our own script averages the atoms' charges, and gives any maximum of the density on a bond between two like atoms of a non-metal or metalloid to those atoms."], "caution": "Some of these results are doubtful; see the notes after them.", "values": {"mean_charges_e": null}, "structure": {"cell": {"a": 6.774, "b": 7.314, "c": 11.9, "beta": 123.17}, "sites": [["Ca", "4e", 0.1353, 0.0215, 0.2359], ["Ca", "4e", 0.2205, 0.7083, 0.0482], ["Ca", "4e", 0.3437, 0.1794, 0.0474], ["Zn", "4e", 0.2834, 0.0843, 0.7505], ["O", "2a", 0, 0, 0]], "relaxed_in": "r²SCAN", "starting_structure": "a calculated one from the Alexandria database"}, "ground_state": {"method": "r²SCAN", "program": "our DFT code", "energy_above_hull_meV_per_atom": 64, "magnetic_order": "ferromagnetic", "kind_of_order_is_decided_in_this_method": false}, "notes_on_the_results": {"notes": ["A run for this analysis departs from the ground state's: a moment differs by 0.46 μB. So one of the two isn't converged, or they are in different states. For that reason its figures, which follow, don't count as the crystal's values.", "Bader charges, in e, as each element's mean: Ca +1.22, Zn −2.87 and O −1.61.", "The atoms' regions have mean volumes, in Å³, of: Ca 18.2, Zn 59.8 and O 17.8.", "The remaining notes are on the crystal's structure and ground state.", "The magnetic order is undecided, since no order with opposed spins was tried. DFT often gives a metal weak moments that the real one lacks, so this one's may not be real."]}, "run_times": {"this_property": ["Our DFT code, r²SCAN single point with Bader charges, 2 runs (18 atoms, 200 k-points, spin-polarised): 2.6 to 3.6 min each on 16 vCPUs (AMD EPYC)."]}}